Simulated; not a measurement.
{"formula": "Y2ScTe2", "space_group": "P4/mbm", "property": "magnetic ground state among collinear orders", "method": {"name": "r²SCAN+rVV10", "program": "dft", "known_error": "On metals with no moment on V to Ni or in an f shell in our tests, it told rightly whether a magnet has a net moment or is an antiferromagnet in 4 of 7, gave moments to 7 of 18 that have no magnetic order, and made weak magnets' moments several times too large. Its competing phases and elements may have used any of our builds. Put on one zero, their energies agreed within 0.13 meV per atom in nine of ten, but about one magnetic run in fifty ended in another state."}, "notes": ["The moments are spins alone, and a site's is that within a sphere whose radius is about 0.4 of its atom's shortest bond.", "The values with spin–orbit coupling rest on a further run, with no atom moved and the spins started along c. All the others leave it out."], "caution": "Some of these results are doubtful; see the notes after them.", "values": {"magnetic_order": "antiferromagnetic", "kind_of_order_is_decided_in_this_method": true, "net_moment_μB_per_formula_unit": 0.0, "site_moments_μB": {"Sc": [0.56, -0.56]}, "with_spin_orbit": {"sizes_of_spin_moments_μB": {"Sc": 0.54}}, "without_it_on_the_same_k_points": {"sizes_of_spin_moments_μB": {"Sc": 0.54}}, "list_of_orders": [{"order": "the ground state's order (spins opposed in all of the Sc–Sc pairs at 4.02 Å and none at 5.72 Å)", "energy_meV_per_magnetic_atom": -23}, {"order": "spins opposed in all of the Sc–Sc pairs at 4.02 Å and half at 5.72 Å (0.4 μB on Sc)", "energy_meV_per_magnetic_atom": -6.0}, {"order": "no moments", "energy_meV_per_magnetic_atom": 0}]}, "structure": {"cell": {"a": 8.076, "c": 4.042}, "sites": [["Y", "4g", 0.1526, 0.6526, 0], ["Sc", "2b", 0, 0, 0.5], ["Te", "4h", 0.3495, 0.8495, 0.5]], "relaxed_in": "r²SCAN+rVV10", "starting_structure": "a calculated one from the Alexandria database"}, "ground_state": {"method": "r²SCAN+rVV10", "program": "dft", "energy_above_hull_meV_per_atom": 111}, "notes_on_the_results": {"notes": ["By their coarse meshes of k-points, the list's energies can be several meV off.", "Spins are opposed in all of the Sc–Sc pairs at 4.04 Å and in none at 5.71 Å. The spins form alternating (001) layers, 4.0 Å apart. Only some starts reach its moments, and DFT often gives such a metal moments that the real one lacks, so this one's may not be real.", "This is the lowest state found from nine collinear starts. The list's distances and energies, per Sc, are from rougher runs with fewer k-points, on the structure relaxed from parallel spins. With the two compared states relaxed and with the full k-points, this state lies 23 meV per Sc below the state without moments."]}}